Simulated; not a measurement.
{"formula": "ZnMnTeSe", "space_group": "R3m", "property": "band gap", "method": {"name": "HSE06, without phonons or spin–orbit coupling, but for the values that name the coupling", "program": "dft", "known_error": "In our tests on eight chalcogenides of divalent manganese, HSE06 missed the measured gap by 0.3 eV on average, and was about 1 eV too narrow in the one oxide."}, "notes": ["Whether the gap is direct is judged in the zone of the magnetic cell, which is twice as large as the crystal's primitive cell and folds its bands.", "Excitations within a partly filled d shell can absorb light far below this gap.", "That is with the moments along c, and is only an estimate, since a magnet's band edges may be other states in the two methods.", "The remaining notes are on the crystal's structure and ground state.", "r²SCAN+rVV10 can choose the wrong magnetic order, or give one to a crystal that really has none."], "caution": "The crystal's structure or ground state is in some doubt; see the notes after the results.", "structure": {"cell": {"a": 4.222, "c": 20.557}, "sites": [["Zn", "3a", 0, 0, 0], ["Mn", "3a", 0, 0, 0.4881], ["Te", "3a", 0, 0, 0.6211], ["Se", "3a", 0, 0, 0.1193]], "relaxed_in": "r²SCAN+rVV10", "starting_structure": "a calculated one from the Alexandria database"}, "values": {"band_gap_eV": 2.63, "gap_type": "indirect, but nearly direct", "least_direct_gap_eV": 2.65, "band_gap_with_spin_orbit_eV": 2.42}, "ground_state": {"method": "r²SCAN+rVV10", "program": "dft", "energy_above_hull_meV_per_atom": 37, "band_gap_eV": 1.88, "band_gap_with_spin_orbit_eV": 1.66, "magnetic_order": "antiferromagnetic"}, "notes_on_the_results": {"notes": ["The gap with spin–orbit coupling is HSE06's, less the 0.21 eV that the coupling takes from the gap in r²SCAN+rVV10 on this structure.", "The remaining notes are on the crystal's structure and ground state.", "A non-collinear magnetic order, of which none was calculated, is likely to be lower.", "In its magnetic order, a distortion strains the crystal by up to 0.3%, which is averaged out in the structure that is given."]}, "run_times": {"this_property": ["HSE06 single point with band energies (8 atoms, 36 k-points, bands at 3 k-points, spin-polarised): 42 s on 16 vCPUs (AMD EPYC)."]}}